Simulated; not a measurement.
{"material": "amorphous Y₂₉Hf₂₈Al₂₅La₁₈ oxide", "nominal_atomic_percent": {"Al": 9.47, "Hf": 10.61, "La": 6.82, "O": 62.12, "Y": 10.98}, "how_its_cells_were_made": "The learned potential PET-MAD-S 1.6 cooled 6 melts of about 102 atoms (starting temperature 4200 to 4400 K) at 92 to 98 K/ps, with its pressure corrected to DFT's, to 45% of their starting temperature, and then to 300 K in a few ps. VASP, in r²SCAN+rVV10 without spin, then relaxed each glass's atoms and volume at 0 K. Springs kept the hot anions from pairing. So fast a quench leaves more disorder than a real glass has, and the composition may really crystallise or unmix.", "cell": "Number 6 of 6. One cell's values scatter about the glass's.", "atoms_in_the_cell": {"Al": 9, "Hf": 11, "La": 6, "O": 61, "Y": 11}, "structure": {"method": "A learned potential's quench, last relaxed in r²SCAN+rVV10 by our DFT code.", "cubic_cell_side_angstrom": 10.98, "positions_angstrom": {"Al": [[5.52, 10.56, 0.62], [4.9, 6.77, 2.85], [3.17, 1.44, 0.84], [7.29, 4.98, 10.51], [9.89, 7.69, 1.19], [10.19, 0.04, 4.1], [9.35, 3.61, 0.27], [6.17, 7.48, 0.2], [1.77, 9.59, 5.7]], "Hf": [[9.13, 1.28, 7.98], [9.89, 4.18, 5.42], [6.82, 6.52, 6.23], [3.82, 7.5, 5.37], [1.11, 7.24, 9.89], [4.31, 4.17, 7.43], [3.94, 1.18, 6.6], [3.89, 5.01, 10.96], [6.13, 0.68, 8.75], [1.08, 1.92, 6.23], [8.95, 0.15, 0.76]], "La": [[8.53, 8.92, 9.29], [9.91, 8.29, 6.0], [6.5, 2.53, 1.47], [4.05, 10.77, 3.51], [4.25, 8.59, 8.89], [3.68, 3.52, 3.63]], "O": [[8.15, 7.25, 7.56], [8.64, 10.31, 4.57], [5.43, 1.03, 10.61], [3.45, 5.61, 6.17], [3.81, 10.49, 1.12], [5.78, 9.33, 3.9], [7.92, 4.98, 5.34], [10.09, 6.89, 10.61], [0.15, 1.81, 8.2], [8.13, 0.72, 9.7], [2.63, 1.46, 4.98], [6.7, 9.76, 8.16], [4.55, 3.16, 5.69], [2.06, 6.0, 0.23], [6.14, 4.9, 7.31], [8.91, 2.12, 1.1], [7.8, 7.86, 5.03], [10.68, 1.65, 4.7], [10.47, 10.55, 10.58], [4.44, 1.8, 2.21], [0.57, 5.19, 8.88], [1.87, 1.14, 2.11], [2.03, 0.95, 10.42], [5.35, 2.31, 7.84], [5.77, 4.22, 10.78], [6.98, 10.96, 1.62], [8.59, 4.05, 9.68], [3.07, 3.18, 0.39], [10.24, 0.09, 2.32], [1.72, 10.9, 6.89], [3.29, 4.59, 9.08], [5.44, 0.75, 5.3], [1.92, 9.09, 10.13], [4.65, 6.89, 10.58], [6.04, 9.16, 10.71], [2.66, 2.56, 7.5], [3.42, 7.64, 3.33], [3.5, 9.58, 5.5], [1.69, 7.79, 5.76], [10.77, 7.89, 8.31], [8.1, 4.61, 1.09], [7.37, 6.68, 10.18], [0.85, 3.87, 5.94], [6.34, 7.18, 1.93], [9.03, 2.95, 6.72], [2.52, 7.2, 8.43], [5.46, 6.36, 4.47], [9.76, 10.43, 7.62], [9.18, 7.12, 2.69], [0.07, 3.48, 0.38], [0.61, 8.11, 1.5], [10.26, 5.94, 6.32], [5.3, 7.87, 6.7], [6.46, 3.49, 3.54], [0.41, 9.87, 4.66], [9.68, 4.08, 3.46], [1.57, 4.36, 3.07], [8.71, 9.02, 0.88], [7.41, 1.0, 7.01], [4.35, 10.86, 8.09], [4.07, 5.43, 2.08]], "Y": [[1.25, 10.24, 1.04], [1.82, 6.36, 2.31], [7.88, 5.37, 3.16], [1.55, 3.17, 9.66], [1.43, 5.89, 6.99], [9.52, 5.81, 8.6], [7.68, 8.9, 2.99], [0.94, 10.68, 8.91], [6.75, 2.91, 5.79], [0.27, 2.7, 2.47], [6.71, 10.0, 5.87]]}}, "density": {"method": "The volume that VASP's r²SCAN+rVV10 gave after the learned potential's quench.", "known_error": "It was 4% from the measured density (root mean square) in 45 oxide glasses and dense films.", "g_per_cm3": 6.26}, "thermal_conductivity": {"method": "Calculated by the harmonic theory of Allen and Feldman, in r²SCAN+rVV10 without spin, by our plane-wave PAW DFT code. That relaxed the cell's atoms again at its volume, to 0.003 eV/Å, and found its force constants by perturbation theory, at 500 eV and Γ. They were interpolated to 4×4×4 wavevectors, with the long-ranged forces of the Born charges. A mode's diffusivity sums its couplings to the others by the heat flux, and we gave that sum's delta function a Gaussian's standard deviation of 1.1 meV, which is four spacings of the lower half of the modes. The modes have Bose–Einstein statistics, and the structure is frozen at every temperature. Anharmonicity, the long free paths of sound waves, any electrons' heat and a film's interfaces are left out.", "known_error": "It usually reads low, and it failed its check on films. For about 55 bulk oxide glasses at room temperature, it gave a median 0.8 of the measured value, and 0.65 to 1.1 for eight in ten. About a quarter of those were measured as diffusivities, which we multiplied by our own heat capacities. For 19 oxide and nitride films the median was 0.8 too, but that range was 0.5 to 1.6, and it predicted the changes between one laboratory's films no better than assuming none. In–Zn and In–Ga–Zn oxides read 0.45 to 0.75, and no oxide of Hf or Zr could be checked. Other temperatures are nearly unchecked, and the cold values can be much lower still, as Si₃N₄'s was at 100 K.", "at_300_k_w_per_m_k": 0.79, "along_x_y_and_z_at_300_k_w_per_m_k": [0.826, 0.8, 0.744], "by_temperature_w_per_m_k": {"100 K": 0.4, "150 K": 0.551, "200 K": 0.66, "250 K": 0.736, "300 K": 0.79, "400 K": 0.856, "500 K": 0.893, "600 K": 0.914}}, "dielectric_response": {"method": "Perturbation theory in r²SCAN+rVV10 by our DFT code, on a shifted 2×2×2 mesh, with the ions' part from the harmonic modes at Γ. One soft mode can dominate that part in a cell.", "known_error": "These weren't themselves checked against measurements. In 356 oxide cells both constants were a median 2% above those of a method in VASP, whose static constant erred by about 25% against measured oxides. That one was 1.6 to 1.8 times too high for five of nine films with much La or Zr, and only 0.4 to 0.6 of the four highest measured constants, those of Nb₂O₅, SrTa₂O₆, LaLuO₃ and a bismuth borate.", "electronic_dielectric_constant": 3.84, "static_dielectric_constant": 18.2, "mean_born_charges_e": {"Al": 2.73, "Hf": 4.76, "La": 4.13, "O": -2.34, "Y": 3.75}}, "run_times": ["r²SCAN+rVV10 relaxation, perturbation theory with a field and Allen–Feldman sums in our DFT code (98 atoms): 663 s on 16 vCPUs (AMD EPYC)."]}